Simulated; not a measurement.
{"formula": "Zr2Rh4Zn3", "space_group": "C2/m", "property": "orbital make-up of the electronic states", "method": {"name": "r²SCAN, with Löwdin's projections of the states", "program": "our DFT code", "known_error": "In our tests on 61 crystals, our DFT code and VASP agreed within 0.05 eV on a centre and 1 point on a share nine times in ten, but another choice of orbitals often changes a share by 10 to 60% of itself, and typically moves a centre by 0.1 eV, or by 0.3 for an early metal's d and 0.7 for a metal's p."}, "notes": ["Our DFT code projects the states on free atoms' orbitals, made orthogonal by Löwdin's method, and our own script averages over energy, so counts and shares are approximate.", "A shell's centre is the mean energy of the middle 80% of its filled states, over all its element's atoms, and its marks are the means around their 10% and 90% points. Its count includes its share of the bonds, so a formally empty shell has one too.", "In our tests against measurement (in arXiv:1505.05245 and arXiv:2007.11150), r²SCAN put the d states of Zn and Cd 1.6 to 3.2 eV too high.", "Energies are from the Fermi level, and states are counted down to −12 eV, or −17 for Zr 4d and Zn 3d. A shell may have gaps between its marks, so its centre is a mean and needn't be a level. Weight in a distant band can pull a mark far out, and the centre too.", "Densities of states are of both spins, and are converged to about 5%, except beside narrow peaks and in dips. Those at the Fermi level are averaged over about 0.1 eV, so beside a steep edge they take in its tail.", "The rest of the states lies in shells that aren't named, such as most elements' outer s, or in no orbital, as between the atoms. Most metals' empty p shells aren't projected on, so their neighbours' counts and shares take in part of that weight."], "values": {"filled_shells": {"Zr 4d": {"electrons_per_atom": 3.1, "centre_eV": -2.98, "lower_mark_eV": -5.6, "upper_mark_eV": -0.7}, "Rh 4d": {"electrons_per_atom": 8.5, "centre_eV": -2.68, "lower_mark_eV": -4.5, "upper_mark_eV": -1.2}, "Zn 3d": {"electrons_per_atom": 10.0, "centre_eV": -7.24, "lower_mark_eV": -7.5, "upper_mark_eV": -6.8}}, "states_at_the_fermi_level_per_eV_per_atom": 0.42, "mean_states_per_eV_per_atom_in_ranges_from_the_fermi_level": {"−1.5 to 0 eV": 0.59, "−0.3 to 0 eV": 0.47, "0 to 0.3 eV": 0.33, "0 to 1.5 eV": 0.45}, "shares_at_the_fermi_level_percent": {"Rh 4d": 43, "Zr 4d": 25, "Zn 3d": 1, "the rest": 31}, "states_at_the_fermi_level_per_eV_per_atom_of_its_element": {"Zr 4d": 0.48, "Rh 4d": 0.41, "Zn 3d": 0.007}}, "structure": {"cell": {"a": 7.651, "b": 4.347, "c": 8.296, "beta": 91.99}, "sites": [["Zr", "4i", 0.3263, 0, 0.7799], ["Rh", "4i", 0.0112, 0, 0.3331], ["Rh", "4i", 0.3377, 0, 0.1065], ["Zn", "2a", 0, 0, 0], ["Zn", "4i", 0.3427, 0, 0.4329]], "relaxed_in": "r²SCAN", "starting_structure": "a calculated one from the Alexandria database"}, "ground_state": {"method": "r²SCAN", "program": "our DFT code", "energy_above_hull_meV_per_atom": 77, "magnetic_order": "none"}, "notes_on_the_results": {"notes": ["Within 1.5 eV of the Fermi level the density of states, per eV and atom and averaged over about 0.1 eV, is highest (1.08) at the lower end of that range. Within 1.5 eV of the Fermi level it is lowest (0.24) at +0.65 eV."]}, "run_times": {"this_property": ["Our DFT code, r²SCAN single point with density of states (9 atoms, 405 k-points, 2,312-point k-mesh for the density of states): 34 s on 16 vCPUs (AMD EPYC)."]}}